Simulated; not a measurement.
{"formula": "CoPdF6", "space_group": "R-3", "property": "band gap", "method": {"name": "HSE06, without phonons or spin–orbit coupling", "program": "dft", "known_error": "In our tests on 44 magnetic insulators of 3d metals, HSE06 missed the measured gap, mostly an edge of absorption, by 0.7 eV on average, and was usually too wide."}, "notes": ["The least direct gap is taken within one spin.", "HSE06's band edges were sought on its k-mesh, at points where the ground state's bands lie at or near their edges, and where its own levels pointed to a narrower gap. So a place that symmetry doesn't fix is usually taken from those bands, and is only rough.", "Coordinates of k are in the reciprocal axes of the conventional cell.", "The remaining notes are on the crystal's structure and ground state.", "r²SCAN+U can choose the wrong magnetic order, or give one to a crystal that really has none."], "structure": {"cell": {"a": 4.966, "c": 13.575}, "sites": [["Co", "3a", 0, 0, 0], ["Pd", "3b", 0, 0, 0.5], ["F", "18f", 0.0077, 0.3573, 0.2486]], "relaxed_in": "r²SCAN+U (U = 2.3 eV on Co)", "starting_structure": "a calculated one from the Alexandria database"}, "values": {"band_gap_eV": 2.17, "gap_type": "between opposite spins", "valence_top_at": "near k = (0.23, 0.02, 0.94)", "conduction_bottom_at": "zone-boundary point k = (0, 0.5, 1)", "least_direct_gap_eV": 2.3, "least_direct_gap_at": "near k = (0.4, −0.35, 0.89)", "sizes_of_the_largest_moments_within_atomic_spheres_μB": {"Co": 2.65}}, "ground_state": {"method": "r²SCAN+U", "program": "dft", "energy_above_hull_meV_per_atom": 0, "band_gap_eV": 1.44, "magnetic_order": "ferromagnetic"}, "notes_on_the_results": {"notes": ["The valence top is in the minority spin, and the conduction bottom in the other."]}, "run_times": {"this_property": ["HSE06 single point with band energies (8 atoms, 81 k-points, bands at 5 k-points, spin-polarised): 15 s on 16 vCPUs (AMD EPYC)."]}}